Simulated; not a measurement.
{"formula": "Rb2MoO2F4", "space_group": "Ama2", "property": "point defect", "of": {"defect": "F vacancy", "site": ["F", "8c", 0.0694, 0.378, 0.7449]}, "method": {"name": "r²SCAN supercell at one k-point, searched from several starting structures in PBEsol, corrected for its size, and set against HSE06's band edges", "program": "VASP 6.6.1, with our DFT code for the band edges and the permittivity, our DFT code for the search for higher spins, and pydefect 0.10.1 for the correction", "known_error": "Seven anion vacancies' levels were 0.6 eV from measured ones on average; formation energies were 0.5 eV off for Schottky and Frenkel pairs, nearly all in halides, and a like calculation of neutral oxygen vacancies was 0.8 eV off."}, "notes": ["In such a compound of Mo, HSE06's gap may be too wide as well as too narrow, and the levels' depths err with it. The edges' error also passes into the formation energies of charged states, and of those with a shallow or localised carrier.", "The remaining notes are on the crystal's structure and ground state.", "In a wide-gap oxide of Ti, V, Nb, Ta, Mo or W, the gap in r²SCAN is typically 0 to 15% below the measured edge of absorption, by our tests."], "caution": "Some of these results are doubtful; see the notes after them.", "structure": {"cell": {"a": 7.06, "b": 14.106, "c": 6.044}, "sites": [["Rb", "4b", 0.25, 0.0475, 0], ["Rb", "4b", 0.25, 0.2282, 0.4877], ["Mo", "4b", 0.25, 0.385, 0.0106], ["O", "8c", 0.0619, 0.3839, 0.1918], ["F", "4b", 0.25, 0.018, 0.458], ["F", "4b", 0.25, 0.2475, 0.974], ["F", "8c", 0.0694, 0.378, 0.7449]], "relaxed_in": "r²SCAN", "starting_structure": "a calculated one from the Materials Project"}, "values": {"host_band_gap_eV": 5.11, "stable_charges": null, "transition_levels": [{"charges": "+1/0", "above_valence_band_eV": 4.17, "below_conduction_band_eV": 0.94}], "formation_energy_with_fermi_level_at_valence_band_top_eV": {"+1": -2.94, "0": 1.24}, "formation_energy_with_fermi_level_in_mid_gap_eV": -0.38, "growth_for_these_energies": {"favours_the_defect": "most", "chemical_potentials_from_elements_at_0_K_eV": {"F": -3.35}, "in_equilibrium_with": ["solid RbF from the Materials Project", "solid Rb₃Mo₂O₄F₅ (structure by analogy)"]}, "opposite_growth": {"chemical_potentials_from_elements_at_0_K_eV": {"F": -2.22}, "in_equilibrium_with": ["O₂ gas at 1000 K and 1 bar", "solid Rb₂MoF₇ (structure by analogy)"], "adds_to_formation_energy_eV": 1.13}, "unpaired_electrons": {"+1": 0, "0": 1}, "capture_of_a_carrier": {"charge_before": 0, "captures": "hole", "zero_phonon_line_eV": 4.17, "relaxation_energy_eV": null, "mean_phonon_energy_meV": null, "huang_rhys_factor": null, "classical_barrier_to_nonradiative_capture_eV": null, "emission_peak_if_radiative_eV": null, "emission_width_at_300_K_eV": null}}, "ground_state": {"method": "r²SCAN", "program": "our DFT code", "energy_above_hull_meV_per_atom": 0, "magnetic_order": "none"}, "notes_on_the_results": {"notes": ["Charges from +1 to −1 were calculated, in a supercell of 72 atoms whose images lie 10.4 Å apart. There, at one mean-value k-point, away from Γ, VASP relaxed six defect structures with PBEsol, and then, with r²SCAN, the best at each charge that the defect held. A relaxation stops, often at its first step in the second functional, once it is predicted to gain under 4 meV more in the first or 8 meV in the second, and that gain is counted. One that runs out of steps may have up to 50 meV left. The size correction (after Kumagai and Oba) uses a static permittivity of 6.1 to 7.8 by axis. Of three sites it is on the one that is lowest at a charge of +1, by 0.01 and 0.03 eV in PBEsol. Its other charges were started only there, and on another site its levels may differ.", "Aligned by the mean electrostatic potential, HSE06's valence-band top lies 0.81 eV below r²SCAN's, and its conduction-band bottom 0.44 eV above r²SCAN's, whose gap is 3.86 eV with the supercell's settings. Unless it is said below, a deep level stays put while those edges move, so its depth changes by that edge's shift.", "It isn't known whether the defect can turn negative.", "At a charge of +1, its nearest Mo (at first 2.05 Å away) moves about 0.15 Å outwards. At a charge of 0, with one unpaired electron and 62% of the atoms' spin on one Mo, its nearest Mo (at first 2.05 Å away) moves about 0.15 Å outwards.", "Where a closed shell's last filled and first empty orbitals lay close in energy and were at least partly localised, our DFT code relaxed it in r²SCAN both without spin and as a triplet. For the charge of −1, where they lay 0.01 eV apart, the triplet was then relaxed in VASP too, and there it lies 0.75 eV lower than the closed shell once the spread carriers have moved with the band edges (0.31 eV lower before), and so takes its place. No state with opposed spins and no net moment was sought.", "At a charge of 0 the defect can capture a hole from the valence-band top, which frees 4.17 eV. The energy that the atoms then give to phonons is too sensitive to the small forces that were left on the initial structure, so it isn't given, and nor is what follows from it. Any error in HSE06's gap passes into these energies. The hole is taken from its band's edge, though by this method it first traps itself in this crystal, by 1.18 eV, which would lower the zero-phonon line by as much.", "This method gives each carrier all of its band edge's move from r²SCAN to HSE06, or none of it, though a carrier may really take a part. Carriers in a wide orbital are given all of it, which raises the calculated state by 0.4 eV at a charge of −1, and may be too much. So the energy at a charge of −1 turns on that, and isn't settled. That leaves the list of stable charges unsettled.", "These numbers aren't settled, and are only for information. The charges that came out stable are +1 and 0. With the Fermi level at the valence-band top, the formation energy came out at 6.42 eV at a charge of −1.", "F₂ and O₂ are taken as no richer than at 1000 K and 1 bar, and all else is at 0 K. With the Fermi level less than 2.94 eV above the valence-band top its energy is below zero, so it would form until it had pushed the Fermi level back.", "Another form of this crystal is 1 meV per atom lower, so this one may be unstable to a distortion that this supercell can't hold."]}, "run_times": {"this_property": ["Our DFT code, r²SCAN single point (18 atoms, 36 k-points): 19 s on 4 vCPUs (Intel Xeon).", "Our DFT code, HSE06 single point with band energies (18 atoms, 3×3×3 k-mesh, bands at 2 k-points): 37 s on 16 vCPUs (AMD EPYC).", "Our DFT code, r²SCAN single point with band energies (18 atoms, 72 k-points, bands at 4 k-points): 32 s on 4 vCPUs (Intel Xeon).", "Our DFT code, r²SCAN DFPT Γ-point phonons, permittivity and Born charges with their ground state (18 atoms, 36 k-points, further k-points of its own for the field's response): 31 s on 16 vCPUs (AMD EPYC).", "pydefect, finite-size charge corrections, 10 runs: 2 to 3 s each on 4 vCPUs, summing to 23 s.", "Our DFT code, r²SCAN relaxation of a supercell's atoms, to compare its spins, 2 runs (71 atoms, 1 k-point): 59 s (2 steps) and 5.1 min (spin-polarised, 5 steps) on 4 vCPUs (Intel Xeon).", "Its runs, timed or not, include those on the perfect crystal, and any on an element, but not those behind its hull of competing phases."]}}